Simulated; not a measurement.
{"formula": "Na2TbTmSe4", "space_group": "P2/m", "property": "orbital make-up of the electronic states", "method": {"name": "r²SCAN+rVV10, with Löwdin's projections of the states", "program": "our DFT code", "known_error": "In our tests on 61 crystals, our DFT code and VASP agreed within 0.05 eV on a centre and 1 point on a share nine times in ten, but another choice of orbitals often changes a share by 10 to 60% of itself, and typically moves a centre by 0.1 eV, or by 0.3 for an early metal's d and 0.7 for a metal's p."}, "notes": ["Our DFT code projects the states on free atoms' orbitals, made orthogonal by Löwdin's method, and our own script averages over energy, so counts and shares are approximate.", "A shell's centre is the mean energy of the middle 80% of its filled states, over all its element's atoms, and its marks are the means around their 10% and 90% points. Its count includes its share of the bonds, so a formally empty shell has one too.", "Energies are from the valence-band top, and states are counted down to −17 eV. A shell may have gaps between its marks, so its centre is a mean and needn't be a level. Weight in a distant band can pull a mark far out, and the centre too.", "The shares of the highest filled and the lowest empty state are means over any states that are degenerate with them. Those within 0.3 eV can differ, since a flatter band nearby can outweigh that state.", "The rest of the states lies in shells that aren't named, such as most elements' outer s, or in no orbital, as between the atoms. Most metals' empty p shells aren't projected on, so their neighbours' counts and shares take in part of that weight.", "The d shells of Tb and Tm are wide enough to take in part of the neighbours' states, so their weight in the filled states can be too high.", "These states are calculated without spin–orbit coupling, which would split Se 4p.", "The remaining notes are on the crystal's structure and ground state.", "Tb and Tm are calculated as trivalent, with their 4f electrons held in the core, so those moments and levels are left out. Their PAW files are pslibrary's, regenerated with an added f projector that was set by agreement with VASP.", "Tm's empty 4f level may really lie below the conduction band, and narrow the gap.", "The gap in r²SCAN+rVV10 is usually too narrow, unless a real 4f level lies inside it."], "values": {"filled_shells": {"Tb 5d": {"electrons_per_atom": 1.8, "centre_eV": null, "lower_mark_eV": null, "upper_mark_eV": -1.2}, "Tm 5d": {"electrons_per_atom": 1.8, "centre_eV": null, "lower_mark_eV": null, "upper_mark_eV": -1.2}, "Se 4p": {"electrons_per_atom": 4.9, "centre_eV": -1.75, "lower_mark_eV": -3.0, "upper_mark_eV": -0.7}}, "shares_within_0.3_eV_of_the_valence_band_top_percent": {"Se 4p": 96, "Tb 5d": 1, "Tm 5d": 1, "the rest": 1}, "shares_within_0.3_eV_of_the_conduction_band_bottom_percent": {"Tb 5d": 45, "Tm 5d": 35, "Se 4p": 9, "the rest": 11}, "shares_of_the_highest_filled_state_percent": {"Se 4p": 99, "the rest": 1}, "shares_of_the_lowest_empty_state_percent": {"Tm 5d": 42, "Tb 5d": 40, "Se 4p": 8, "the rest": 10}}, "structure": {"cell": {"a": 7.079, "b": 4.085, "c": 7.256, "beta": 108.96}, "sites": [["Na", "1a", 0, 0, 0], ["Na", "1e", 0.5, 0.5, 0], ["Tb", "1f", 0, 0.5, 0.5], ["Tm", "1g", 0.5, 0, 0.5], ["Se", "2m", 0.2482, 0, 0.7328], ["Se", "2n", 0.2603, 0.5, 0.2693]], "relaxed_in": "r²SCAN+rVV10", "starting_structure": "a calculated one from the Alexandria database"}, "ground_state": {"method": "r²SCAN+rVV10", "program": "our DFT code", "energy_above_hull_meV_per_atom": 1, "magnetic_order_without_4f_moments": "none"}, "notes_on_the_results": {"notes": ["Part of Tb 5d lies far down, among the s bands, which pull its lower mark down to −10.8 eV, and can pull its centre too, which comes out at −2.87 eV, so neither is given as a value.", "Part of Tm 5d lies far down, among the s bands, which pull its lower mark down to −11.5 eV, and can pull its centre too, which comes out at −3.00 eV, so neither is given as a value."]}, "run_times": {"this_property": ["Our DFT code, r²SCAN+rVV10 single point with density of states (8 atoms, 96 k-points, 1,008-point k-mesh for the density of states): 49 s on 16 vCPUs (Intel Xeon)."]}}